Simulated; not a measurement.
{"formula": "Au3Sb2", "space_group": "C2/c", "property": "Bader charges", "method": {"name": "r²SCAN, with Bader's analysis of the density", "program": "our DFT code", "known_error": "In our tests on over 100 crystals, our DFT code's and VASP's mean charges of an element differed by 0.01 e in the median, and by about 0.3 e at most, in perchlorates, where our DFT code's match a calculation with all the electrons."}, "notes": ["Sites are numbered by element in the order of the structure's list, and are given only where an element's atoms differ by 0.05 e or more.", "A Bader charge is not an oxidation state: in a salt it's usually smaller, and in an alloy it also counts how the atoms share the space.", "Our own script averages the atoms' charges, and gives any maximum of the density on a bond between two like atoms of a non-metal or metalloid to those atoms.", "Electrons between the atoms, as in an electride, count as an atom's unless the density has a maximum there.", "The values leave out spin–orbit coupling."], "structure": {"cell": {"a": 12.074, "b": 6.629, "c": 8.021, "beta": 131.62}, "sites": [["Au", "4e", 0, 0.0577, 0.25], ["Au", "8f", 0.1282, 0.299, 0.7739], ["Sb", "8f", 0.1286, 0.3094, 0.1612]], "relaxed_in": "r²SCAN", "starting_structure": "a calculated one from the Alexandria database"}, "values": {"mean_charges_e": {"Au": -0.41, "Sb": 0.61}, "charges_of_unlike_sites_e": {"Au1": -0.33, "Au2": -0.44}, "mean_basin_volumes_Å3": {"Au": 23.7, "Sb": 24.4}}, "ground_state": {"method": "r²SCAN", "program": "our DFT code", "energy_above_hull_meV_per_atom": 46, "magnetic_order": "none"}, "run_times": {"this_property": ["Our DFT code, r²SCAN single point with Bader charges (10 atoms, 360 k-points): 18 s on 16 vCPUs (Intel Xeon)."]}}